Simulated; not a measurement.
{"formula": "Ag2ZnGeS4", "space_group": "Pmn2_1", "property": "vacancy", "of": {"defect": "Ge vacancy", "charge": 0}, "method": {"name": "r²SCAN supercell, relaxed in a fixed cell", "program": "dft", "known_error": "In 25 pure metals the vacancy's energy was 0.3 eV from the measured one on average and up to 1.1 eV off, and five vacancies other than O's in compounds with a gap were 0.2 to 1.1 eV too low; no alloy or metallic compound was checked, and of magnetic compounds only two oxides, whose O vacancies were 0.3 and 0.9 eV too high."}, "notes": ["It is in a supercell of 64 atoms that repeats every 12.2 Å.", "In the compound the chemical potential of Ge is at most its element's, and wherever it is lower, the vacancy costs less by as much.", "Only the neutral defect was calculated, though in a crystal with a gap a charged one may cost less.", "The remaining notes are on the crystal's structure and ground state.", "r²SCAN puts Cu's and Ag's filled d levels too high, so such a compound's gap is typically 0.6 to 1.1 eV too narrow, and can close."], "caution": "Some of these results are doubtful; see the notes after them.", "structure": {"cell": {"a": 7.454, "b": 7.086, "c": 6.503}, "sites": [["Ag", "4b", 0.242, 0.1668, 0], ["Zn", "2a", 0, 0.3572, 0.4791], ["Ge", "2a", 0, 0.6607, 0.9846], ["S", "2a", 0, 0.3774, 0.8408], ["S", "2a", 0, 0.6516, 0.3269], ["S", "4b", 0.2446, 0.823, 0.8866]], "relaxed_in": "r²SCAN", "starting_structure": "a calculated one from the Alexandria database"}, "values": {"formation_energy_with_its_atom_put_in_its_element_eV": 3.86, "element_as": "Ge (space group Fd-3m)", "change_of_net_moment_muB": 0.0}, "ground_state": {"method": "r²SCAN", "program": "dft", "energy_above_hull_meV_per_atom": 13, "magnetic_order": "none"}, "notes_on_the_results": {"notes": ["With no atom moved, it would take 5.81 eV in a run without spin, and perhaps far less with spin.", "Relaxing moves the nearest atoms: 4 S by between 1.25 Å inwards and 0.06 Å outwards. That counts only the distance from the site, and the whole move is up to 2.02 Å. The distances that shorten by 0.4 Å or more, to under 3.6 Å, are 2 S–S from 3.68 to 2.09 Å, 1 Ag–Ag from 3.61 to 3.14 Å, 2 Ag–Ag from 3.85 to 3.27 Å, 3 Ag–Zn from 3.84 to 3.34 Å, 1 S–Zn from 4.27 to 3.19 Å, 1 Ge–Zn from 3.87 to 3.45 Å and 2 more, which may include new bonds. One further Zn atom moves by 0.7 Å.", "The crystal's gap in r²SCAN is 1.20 eV, and the vacancy leaves 2.0 electrons in it, about 0.4 eV above the valence band. Further filled levels lie up to about 0.1 eV above the valence band.", "A learned potential (PET-OMat) gave DFT its first guess. It also pushed the atoms around this vacancy to look for other minima, and the lowest that it reached in that way led DFT to a higher form. Nine further starting structures for DFT had a new bond or two between the vacancy's anions, or one anion moved into the empty site. One of the second kind gave the lowest form. Also relaxed: the same site from a starting structure with an anion in the empty site, 0.35 eV higher (its largest move is S's 2.10 Å, its shortest new contact is S–S at 2.08 Å and its highest filled level lies about 0.3 eV above the valence band); the same site from a starting structure with an anion in the empty site, 0.38 eV higher (its largest move is S's 1.92 Å, its shortest new contact is S–S at 2.08 Å and its highest filled level lies about 0.3 eV above the valence band); the same site from a starting structure with bonded anions, 0.47 eV higher (its largest move is S's 1.53 Å and its shortest new contact is S–S at 2.03 Å); the same site from a pushed guess, 0.49 eV higher; the same site from a starting structure with bonded anions, 0.64 eV higher; the same site from a starting structure with bonded anions, 0.74 eV higher; the same site from its first guess, 0.91 eV higher; the same site from a starting structure with bonded anions, 1.03 eV higher; the same site from a starting structure with bonded anions, 1.33 eV higher.", "The remaining notes are on the crystal's structure and ground state.", "The crystal lies 13 meV per atom above another structure of this formula, one from the Materials Project in space group I-4."]}, "run_times": {"this_property": ["The learned potential PET-OMat, relaxations of a supercell with a vacancy (63 atoms, 1 defect position): 30 s on 16 vCPUs (AMD EPYC).", "r²SCAN relaxation in a fixed cell, 19 runs (4 k-points): from 28 s (63 atoms, 7 steps) to 2.3 min (63 atoms, spin-polarised, 7 steps) on 16 vCPUs (Intel Xeon), summing to 23 min.", "r²SCAN single point, 38 runs (63 atoms): from 22 s to 92 s (both of those: 4 k-points, spin-polarised) on 16 vCPUs, summing to 28 min.", "r²SCAN single point, 3 runs: from 16 s (16 atoms, 16 k-points) to 75 s (63 atoms, 4 k-points) on 4 vCPUs (Intel Xeon), summing to 2.1 min.", "Together these used 14 vCPU-hours.", "Its runs, timed or not, include those on the perfect crystal, but not any shared ones behind its element's energy."]}}